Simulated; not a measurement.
{"formula": "Mn2Al", "space_group": "I4/mmm", "property": "orbital make-up of the electronic states", "method": {"name": "r²SCAN, with Löwdin's projections of the states", "program": "our DFT code", "known_error": "In our tests on 61 crystals, our DFT code and VASP agreed within 0.05 eV on a centre and 1 point on a share nine times in ten, but another choice of orbitals often changes a share by 10 to 60% of itself, and typically moves a centre by 0.1 eV, or by 0.3 for an early metal's d and 0.7 for a metal's p."}, "notes": ["Our DFT code projects the states on free atoms' orbitals, made orthogonal by Löwdin's method, and our own script averages over energy, so counts and shares are approximate.", "A shell's centre is the mean energy of the middle 80% of its filled states, over all its element's atoms, and its marks are the means around their 10% and 90% points. Its count includes its share of the bonds, so a formally empty shell has one too.", "Energies are from the Fermi level, and states are counted down to −12 eV, or −17 for Al 3p. A shell may have gaps between its marks, so its centre is a mean and needn't be a level. Weight in a distant band can pull a mark far out, and the centre too.", "Densities of states are of both spins, and are converged to about 5%, except beside narrow peaks and in dips. Those at the Fermi level are averaged over about 0.1 eV, so beside a steep edge they take in its tail.", "The rest of the states lies in shells that aren't named, such as most elements' outer s, or in no orbital, as between the atoms. Most metals' empty p shells aren't projected on, so their neighbours' counts and shares take in part of that weight.", "The remaining notes are on the crystal's structure and ground state.", "r²SCAN can give a metal moments that are too large, or that the real one lacks, and can choose the wrong order.", "r²SCAN's large moments on Mn made several metals' volumes over 5% too large in our tests."], "caution": "The crystal's structure or ground state is in some doubt; see the notes after the results.", "values": {"filled_shells": {"Mn 3d": {"electrons_per_atom": 5.8, "centre_eV": -2.62, "lower_mark_eV": -4.2, "upper_mark_eV": -0.7}, "Al 3p": {"electrons_per_atom": 2.6, "centre_eV": -3.7, "lower_mark_eV": -7.4, "upper_mark_eV": -0.9}}, "states_at_the_fermi_level_per_eV_per_atom": 0.77, "mean_states_per_eV_per_atom_in_ranges_from_the_fermi_level": {"−1.5 to 0 eV": 0.68, "−0.3 to 0 eV": 0.57, "0 to 0.3 eV": 0.71, "0 to 1.5 eV": 0.67}, "shares_at_the_fermi_level_percent": {"Mn 3d": 80, "Al 3p": 6, "the rest": 14}, "states_at_the_fermi_level_per_eV_per_atom_of_its_element": {"Mn 3d": 0.92, "Al 3p": 0.14}}, "structure": {"cell": {"a": 2.751, "c": 10.715}, "sites": [["Mn", "4e", 0, 0, 0.3328], ["Al", "2a", 0, 0, 0]], "relaxed_in": "r²SCAN", "starting_structure": "a calculated one from the Open Quantum Materials Database"}, "ground_state": {"method": "r²SCAN", "program": "our DFT code", "energy_above_hull_meV_per_atom": 38, "magnetic_order": "antiferromagnetic"}, "notes_on_the_results": {"notes": ["Within 1.5 eV of the Fermi level the density of states, per eV and atom and averaged over about 0.1 eV, is highest (1.04) at −0.50 eV. It stays above half of that from −0.78 to +1.33 eV. Within 1.5 eV of the Fermi level it is lowest (0.44) at −0.95 eV.", "The remaining notes are on the crystal's structure and ground state.", "The crystal's relaxation moved far from the starting structure."]}, "run_times": {"this_property": ["Our DFT code, r²SCAN single point with density of states (3 atoms, 13×13×13 k-mesh, 25×25×25 k-mesh for the density of states, spin-polarised): 23 s on 16 vCPUs (AMD EPYC)."]}}